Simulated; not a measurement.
{"fragment": "CH3C(CH2)(CH3)N", "formula": "C4H8N", "covered_by": "Cl*, 8 in the cell, or 7.1 a nm²", "face": "Mo(110)", "about": "Part of a network of reactions for the thermal atomic layer deposition of Mo on itself. The slab was cut from the crystal at rev-vdW-DF2's lattice (a = 3.149 Å), and is 6.7 Å thick, with its lowest 50% of atoms held. In rev-vdW-DF2's tests of this slab with Cl, CO and an adatom, a finer k-mesh than the energies' moved an energy of adsorption by up to 0.03 eV (1.5%), a wider cell (where the site was the same) by 0.02 eV (0.8%), and more held layers by 0.02 eV (0.9%), where the percentages are of those energies' mean size. ", "method": "Plane-wave PAW DFT in our DFT code. rev-vdW-DF2 made the structures and vibrations, from starts that learned potentials proposed, and r²SCAN+rVV10, optB88-vdW and RPBE are single points on those structures. optB88-vdW is close kin to rev-vdW-DF2, so their agreement shows little. RPBE has no dispersion, so it binds large fragments too weakly, to the slab and to each other. A star marks what is adsorbed. Energies are electronic, with no zero-point energy unless they say so. PET-MAD ran with D3 dispersion. The slab is Mo64, with its lowest 32 atoms held, in a cell of 1.12 nm² by 25 Å, with a dipole correction. Its k-mesh is 2×2 shifted for structures and 3×3 for energies, which are extrapolated from a Gaussian smearing of 0.2 eV. Each energy had a search for lower electronic states. rev-vdW-DF2's also tested for a magnet, and the other methods have spin only where it found one. In a bond or a structure the slab's atoms are marked (s) and the layer's (l), and z is from the slab's highest atom under the layer alone. Atoms count as bonded within 1.22 times the sum of their covalent radii plus 0.1 Å, and hollows of different stacking aren't told apart. Wavenumbers are with the slab held still, so by the reduced mass the stretch of a bond to one of its atoms is too low, by up to about half where that atom is much the lighter. The layer is held still too, so the stretch of a heavy atom's bond to one of its light atoms can be several times too low. The layer's copies are spectators, and whatever the equation names is added to them. Every structure has that same count, which stay whole on the slab but are arranged anew, and its energy is taken against the layer alone, as its own search arranged it, which needn't be the lowest way. What is added can squeeze the spectators into the rest of a small cell, which can cost more than on a wide face at this coverage. Only a metal atom that is added, bare or in a complex, may bond to spectators, and not if one of its ligands is their like. Any other bond to one counts as another species, and so as another step. Whether such a layer would form, or last at a process's temperature, isn't tested here.", "the_layer_alone_in_rev-vdW-DF2": {"copies_by_their_bonds": {"Cl to 3 Mo": 8}}, "known_errors": ["Against 9 binding energies of H, O and small molecules on Ru, Rh and Ir, derived from measurements, the mean absolute error was 0.33 eV (29% of the mean size) in rev-vdW-DF2, 0.49 (43%) in r²SCAN+rVV10, 0.33 (29%) in optB88-vdW and 0.29 (25%) in RPBE. In rev-vdW-DF2, all of them were too strong. RPBE's error is mostly that of NH₃ and two alkanes, which it binds too weakly or not at all. In rev-vdW-DF2, 7 differences between them of over 0.2 eV (0.61 on average) were 25% off, and 100% had the right sign. So rev-vdW-DF2 missed our pass mark (0.2 eV and 25%, with differences under 50% off and 85% right in sign). Trends between faces are barely tested. No measured case had a halogen, a precursor or a large ligand, or was on Mo or a compound.", "That check is of clean faces. Among spectators only two values were checked, water's binding among O on Ru and CO's barrier to burning among O on Rh (with 0.44 of a layer, against the measured 0.5), and the mean absolute error was 0.18 eV (20% of the mean size) in rev-vdW-DF2, 0.33 (37%) in r²SCAN+rVV10, 0.18 (21%) in optB88-vdW and 0.27 (30%) in RPBE. These are too few for a pass.", "A lower arrangement may exist. A fragment that is no step's reactant has seldom had such a start.", "Of 161 random states and tops on covered faces, a search twice as long from another seed found one lower by over 0.1 eV for 29 (18%), by 1.12 eV at most, and only a higher one for 25. It found one for 1 of the 2 that had none.", "In 14 random cases with no spin in the narrower cells, VASP's r²SCAN+rVV10 gave the saddles' heights over their two ends within 0.008 eV of this program's on average (1.0% of their mean size), and 0.04 eV at worst."], "search": "The learned potential PET-MAD relaxed 72 starts, and then 32 changes to the lowest. Some were set aside, as it broke up (29 starts). Another learned potential relaxed the lowest again. DFT relaxed 5 of the proposed structures.", "reaction": "4 CH4(g) + NH3(g) → CH3C(CH2)(CH3)N* + 5.5 H2(g)", "its_energy_eV": {"covered": {"rev-vdW-DF2": 2.72, "r²SCAN+rVV10": 2.96, "optB88-vdW": 2.72, "RPBE": 5.21, "range": "2.49 eV, 73% of their mean size (0.24 eV without RPBE)", "signs": "agree"}, "clean": {"rev-vdW-DF2": 1.12, "r²SCAN+rVV10": 1.37, "optB88-vdW": 1.1, "RPBE": 3.08}}, "rise_from_the_clean_face_eV": {"rev-vdW-DF2": 1.61, "r²SCAN+rVV10": 1.58, "optB88-vdW": 1.62, "RPBE": 2.13, "range": "0.55 eV, 32% of their mean size (0.04 eV without RPBE)", "signs": "agree"}, "in_rev-vdW-DF2": {"bonded": "C to 1 Mo; N to 3 Mo", "bonded_on_the_clean_face": "C to 2 Mo; H to 1 Mo; N to 3 Mo", "bonds_to_the_slab_Å": {"C1–Mo(s)": [2.25], "N13–Mo(s)": [2.08, 2.08, 2.12]}, "own_bonds_Å": {"C1–C4": 1.55, "C4–C5": 1.53, "C4–C9": 1.53, "C4–N13": 1.51}, "bader_charge_e": -1.12, "bader_charges_e": {"C1": -0.33, "C4": 0.31, "C5": 0.02, "C9": 0.03, "N13": -1.18}, "work_function_eV": {"the_layer_alone": 4.63, "with_it": 4.45}, "wavenumbers_cm-1": "103 142 153 236 255 303 338 377 384 426 492 515 545 575 765 834 904 939 971 1010 1011 1106 1170 1213 1336 1356 1383 1424 1427 1442 1451 2940 2945 2970 3005 3012 3030 3041 3055", "to_the_nearest_spectators_Å": ["H2–Cl(l) 2.60", "H2–Cl(l) 2.60", "H3–Cl(l) 2.90"], "structure_Å": "C1 0.00 0.00 2.13; H2 0.73 -0.74 2.46; H3 0.30 0.98 2.54; C4 -1.42 -0.42 2.57; C5 -1.42 -1.67 3.45; H6 -0.86 -1.45 4.37; H7 -0.95 -2.52 2.95; H8 -2.45 -1.95 3.73; C9 -2.08 0.72 3.36; H10 -2.17 1.63 2.76; H11 -3.07 0.43 3.74; H12 -1.44 0.94 4.23; N13 -2.09 -0.68 1.24; Mo(s) -0.65 0.24 -0.01; Mo(s) -2.46 -2.31 -0.01; Mo(s) -3.41 0.23 -0.07; Cl(l) 1.38 -3.19 1.87; Cl(l) 3.24 -0.43 1.83; Cl(l) -0.32 3.72 1.84"}, "run_times": ["a search for a fragment's layers with the learned potential PET-MAD (80 atoms): 1,005 s on 16 vCPUs (AMD EPYC).", "anneals by molecular dynamics, and relaxations with a learned potential, and not DFT (72 atoms): 96 s on one shared H100.", "relaxations with a learned potential, and not DFT, 2 runs (72 to 85 atoms): 2 to 3 s each on one shared H100.", "rev-vdW-DF2 relaxation of a slab in our DFT code, 10 runs (72 to 85 atoms): 44 to 328 s each on 16 vCPUs (AMD EPYC, Intel Xeon).", "rev-vdW-DF2 single point on a slab in our DFT code, with a search for lower electronic states, 4 runs (72 to 85 atoms): 41 to 1,280 s each on 16 vCPUs (AMD EPYC, Intel Xeon).", "a search for a fragment's poses with the learned potential PET-MAD (77 atoms): 171 s on 16 vCPUs (AMD EPYC).", "a search for a fragment's poses among spectators with the learned potential PET-MAD (85 atoms): 263 s on 16 vCPUs (Intel Xeon).", "r²SCAN+rVV10 single point on a slab in our DFT code, with a search for lower electronic states, 2 runs (72 to 85 atoms): 250 to 412 s each on 16 vCPUs (AMD EPYC, Intel Xeon).", "optB88-vdW single point on a slab in our DFT code, with a search for lower electronic states, 2 runs (72 to 85 atoms): 81 to 123 s each on 16 vCPUs (AMD EPYC, Intel Xeon).", "RPBE single point on a slab in our DFT code, with a search for lower electronic states, 2 runs (72 to 85 atoms): 35 to 55 s each on 16 vCPUs (AMD EPYC).", "rev-vdW-DF2 force constants of an adsorbate by finite differences in our DFT code, 3 runs (85 atoms): 659 to 1,393 s each on 16 vCPUs (AMD EPYC, Intel Xeon)."]}